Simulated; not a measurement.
{"formula": "KNa2AlO3", "space_group": "Pnma", "property": "refractive index and optical absorption", "method": {"name": "r²SCAN by independent particles, moved to HSE06's gap, without excitons, local fields, phonons or spin–orbit coupling", "program": "dft", "known_error": "In our tests on 54 crystals with direct gaps over 1.2 eV, it missed the refractive index measured below the gap by 3% on average, while Abbe numbers were about a quarter too high, and absorption near the edge was often only half the measured."}, "notes": ["The remaining notes are on the crystal's structure and ground state.", "The gap in r²SCAN is typically 20 to 30% too narrow, by our tests."], "values": {"refractive_index_at_long_wavelengths": 1.59, "electronic_permittivity": 2.51, "refractive_index_at_589_nm": 1.6, "refractive_index_at_589_nm_by_polarisation": {"along a": 1.6, "along b": 1.61, "along c": 1.61}, "birefringence_at_long_wavelengths": 0.014, "birefringence_at_589_nm": 0.016, "abbe_number": 44, "onset_of_direct_absorption_at_1_per_μm_eV": 5.03, "onset_above_band_gap_eV": 0.2, "onset_of_direct_absorption_at_10_per_μm_eV": 6.09, "direct_absorption_at_589_nm_per_μm": 0, "efficiency_of_an_ideal_solar_cell_0.5_μm_thick_by_direct_absorption_percent": 0.0}, "structure": {"cell": {"a": 6.453, "b": 5.893, "c": 10.172}, "sites": [["K", "4c", 0.1504, 0.25, 0.4813], ["Na", "8d", 0.0062, 0.0051, 0.7667], ["Al", "4c", 0.1581, 0.25, 0.005], ["O", "4a", 0, 0, 0], ["O", "4c", 0.2854, 0.25, 0.157], ["O", "4c", 0.3092, 0.25, 0.8617]], "relaxed_in": "r²SCAN", "starting_structure": "a guess, made by putting other elements into another crystal's structure, and relaxing or resizing it with learned potentials"}, "ground_state": {"method": "r²SCAN", "program": "dft", "energy_above_hull_meV_per_atom": 0, "magnetic_order": "none"}, "notes_on_the_results": {"notes": ["Every transition is moved up by 0.93 eV, which makes the least direct gap 4.87 eV, as in HSE06. The band gap in HSE06 is 4.83 eV, and without phonons nothing is absorbed between the two.", "The transition across r²SCAN's least direct gap, at Γ, is weak: its Kane energy 2|p|²/m is 0.95 eV, as a mean over polarisations (0.00 along a, 2.8 along b and 0.00 along c). The first transition at that point whose mean Kane energy is 1 eV or more lies 0.53 eV higher.", "Some polarisation reaches 1 per μm at 4.89 eV, and at 5.38 eV all of them do, a spread of 0.49 eV. By axis, it is first reached at 5.38 eV along a, 4.89 eV along b and 5.24 eV along c.", "Up to 12 eV, the mean ε₂, smoothed by 0.1 eV, has peaks of 2.7 at 8.6 eV and 2.6 at 10.4 eV.", "The onsets share the error of HSE06's gap. In our tests on crystals other than halides to which it gave 4 to 6 eV, HSE06 missed 14 measured band gaps by 0.4 eV on average, nearly always too narrow, and 28 edges of absorption by as much, either way."]}, "run_times": {"this_property": ["HSE06 single point with band energies (28 atoms, 18 k-points, bands at 7 k-points): 15 s on 16 vCPUs (AMD EPYC).", "r²SCAN single point with independent-particle optics (28 atoms, 48 k-points, 24-point k-mesh for the optics, 180 bands, k·p interpolation between the k-points): 1.8 min on 4 vCPUs (Intel Xeon).", "r²SCAN single point with independent-particle optics (28 atoms, 48 k-points, 1 k-point for the optics, 48 empty bands): 48 s on 4 vCPUs (Intel Xeon).", "Together these used 14 vCPU-minutes."]}}